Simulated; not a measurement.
{"formula": "RbBa2V2F11", "space_group": "I4/mmm", "property": "effective masses", "method": {"name": "r²SCAN+U without spin–orbit coupling or phonons, as the bare bands' conductivity masses, averaged over each edge's carriers at 300 K", "program": "The DFT code and BoltzTraP2 26.3.1"}, "notes": ["A carrier's mass is the harmonic mean over directions.", "The distance to the next band is the least at one k-point, among the states within 0.1 eV of the edge.", "The moments are held in their order, which a real crystal may have lost at 300 K. Another order, even of nearly the same energy, can halve or double a heavy mass.", "Values are capped at 50 mₑ. A heavier mass is only rough, and the interpolation's noise can make it far too light.", "These masses can depend strongly on the U, and with the same U two codes differed by a quarter in one of our tests. Real carriers in such a crystal may hop as small polarons, which are left out.", "Coordinates of k are in the reciprocal axes of the conventional cell.", "The remaining notes are on the crystal's structure and ground state.", "In our tests on five chlorides and bromides, the gap in r²SCAN with a U was up to 1.5 eV too narrow. We have tested no fluoride, whose gap may be several eV too narrow.", "r²SCAN+U can choose the wrong magnetic order, or give one to a crystal that really has none."], "caution": "Some of these results are doubtful; see the notes after them.", "values": {"electron_mass_mₑ": 25, "electron_masses_by_direction_mₑ": {"in the ab plane": 17, "along c": "over 50"}, "electron_density_of_states_mass_mₑ": 15, "effective_density_of_conduction_states_at_300_K_per_cm3": 1.5e+21, "conduction_bottom_at": "Γ", "distance_to_the_next_conduction_band_of_its_spin_eV": 1.23, "hole_mass_mₑ": "over 50", "hole_density_of_states_mass_mₑ": 49, "effective_density_of_valence_states_at_300_K_per_cm3": 8.7e+21, "valence_top_at": "zone-boundary point k = (0, 0, 1)", "distance_to_the_next_valence_band_of_its_spin_eV": 0.0}, "structure": {"cell": {"a": 5.852, "c": 15.851}, "sites": [["Rb", "2a", 0, 0, 0], ["Ba", "4d", 0, 0.5, 0.25], ["V", "4e", 0, 0, 0.3772], ["F", "2b", 0, 0, 0.5], ["F", "4e", 0, 0, 0.2519], ["F", "16m", 0.2312, 0.2312, 0.3681]], "relaxed_in": "r²SCAN+U (U = 1 eV on V)", "starting_structure": "a calculated one, made by putting other elements into a structure from the Materials Project or the Crystallography Open Database and relaxing it with the learned potential PET-OMat"}, "ground_state": {"method": "r²SCAN+U", "program": "dft", "energy_above_hull_meV_per_atom": 17, "magnetic_order": "antiferromagnetic"}, "notes_on_the_results": {"notes": ["The conduction band comes within 0.02 eV of its bottom at the zone-boundary point k = (0, 0, 1) too.", "Electrons, whose edge lies at Γ: 17.0 mₑ in the ab plane and over 100000 along c, with a harmonic mean of 25.5. Their band comes within 0.02 eV of that edge at the zone-boundary point k = (0, 0, 1), where the gap counts as direct. Their density-of-states mass, with all bands and valleys, is 15.1 mₑ. At the edge's own wavevector, the next band of its spin lies 1.23 eV higher. Among the states within 0.1 eV of the edge, that vertical distance is no smaller.", "Holes, whose edge lies at the zone-boundary point k = (0, 0, 1): 390 mₑ in all directions. Their density-of-states mass, with all bands and valleys, is 49.2 mₑ. Two bands of one spin meet at the edge, to within 5 meV.", "The gap of these bands, 1.81 eV, is well under HSE06's, 3.56, but HSE06 can overstate the gaps of such compounds, so either may be the nearer."], "on_the_method": {"known_error": "We have no test on magnets or on bands as narrow as its electrons' and holes', whose masses depend strongly on the functional and the U, and whose real carriers often hop as small polarons."}}, "run_times": {"this_property": ["r²SCAN+U single point with band energies, 5 runs (16 atoms, 147 k-points, spin-polarised): from 23 s (bands at 1 k-point) to 96 s (bands at 320 k-points) on 16 vCPUs (AMD EPYC), summing to 4.7 min.", "BoltzTraP2, band interpolation and Boltzmann transport (16 atoms, 6 bands, 58 irreducible k-points): 4 s on 4 vCPUs (Intel Xeon).", "Together these used 75 vCPU-minutes."]}}